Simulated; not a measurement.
{"formula": "KCuTe", "space_group": "P6_3/mmc", "property": "infrared spectrum", "method": {"name": "r²SCAN+rVV10, from the harmonic vibrations at Γ and the Born charges, with the response to a field in r²SCAN", "program": "dft", "known_error": "In our tests of r²SCAN on 200 measured infrared and Raman lines of 41 crystals, half of the frequencies were within 1.6% and nine in ten within 7%, soft ones worst, but no intensity was compared with a measurement."}, "notes": ["By symmetry, the optical modes are 2E2g, seen in Raman spectra alone; 2A2u + 2E1u, seen in infrared spectra alone; and 2B1g + B2u + E2u, seen in neither.", "Only a few kinds of bond are examined in naming a mode's motion, so it may also stretch others.", "The lines are at their harmonic, transverse frequencies. Stability away from Γ wasn't calculated. Intensities are areas, averaged over directions and for a mole of the formula as it's written. A relative one has the largest as 100, and is null where symmetry forbids the line. Brackets give the direction of the field that is absorbed. Only the main shares of the kinetic energy are given.", "The values leave out spin–orbit coupling.", "The remaining notes are on the crystal's structure and ground state.", "r²SCAN+rVV10 puts Cu's and Ag's filled d levels too high, so such a compound's gap is typically 0.6 to 1.1 eV too narrow, and can close.", "With spin–orbit coupling a gap in r²SCAN+rVV10 is usually too narrow, so it needn't be nearer the real one than the gap without."], "values": {"infrared_active_lines": 4, "strongest_line_cm-1": 183, "its_intensity_km_per_mol": 102, "total_intensity_km_per_mol": 211, "highest_polar_longitudinal_frequency_cm-1": 194, "lines": [{"frequency_cm-1": 45, "symmetry": "E2g", "relative_intensity": null, "raman_active": true, "kinetic_energy": "Te 65%, Cu 35%"}, {"frequency_cm-1": 65, "symmetry": "B1g", "relative_intensity": null, "raman_active": false, "kinetic_energy": "Te 52%, Cu 48%"}, {"frequency_cm-1": 91, "symmetry": "A2u (∥ c)", "relative_intensity": 0, "raman_active": false, "kinetic_energy": "Cu 69%, Te 30%"}, {"frequency_cm-1": 95, "symmetry": "B1g", "relative_intensity": null, "raman_active": false, "kinetic_energy": "Cu 52%, Te 48%"}, {"frequency_cm-1": 97, "symmetry": "E2u", "relative_intensity": null, "raman_active": false, "kinetic_energy": "K 100%"}, {"frequency_cm-1": 106, "symmetry": "E1u (⊥ c)", "relative_intensity": 50, "raman_active": false, "kinetic_energy": "K 83%"}, {"frequency_cm-1": 140, "symmetry": "A2u (∥ c)", "relative_intensity": 57, "raman_active": false, "kinetic_energy": "K 83%"}, {"frequency_cm-1": 159, "symmetry": "B2u", "relative_intensity": null, "raman_active": false, "kinetic_energy": "K 100%"}, {"frequency_cm-1": 183, "symmetry": "E1u (⊥ c)", "relative_intensity": 100, "raman_active": false, "kinetic_energy": "Cu 64%, Te 35%", "motion": "stretches Cu–Te"}, {"frequency_cm-1": 183, "symmetry": "E2g", "relative_intensity": null, "raman_active": true, "kinetic_energy": "Cu 65%, Te 35%", "motion": "stretches Cu–Te"}]}, "structure": {"cell": {"a": 4.424, "c": 9.887}, "sites": [["K", "2a", 0, 0, 0], ["Cu", "2c", "1/3", "2/3", 0.25], ["Te", "2d", "1/3", "2/3", 0.75]], "relaxed_in": "r²SCAN+rVV10", "starting_structure": "a measured one from the Crystallography Open Database"}, "ground_state": {"method": "r²SCAN+rVV10", "program": "dft", "energy_above_hull_meV_per_atom": 2, "magnetic_order": "none"}, "notes_on_the_results": {"notes": ["The Born charges, as means over directions and each element's atoms, are 1.12 for K, 0.65 for Cu and −1.77 for Te. A line's dipole needn't follow from the mean Born charges, since their principal values run from −0.23 to 1.09 for Cu and from −2.08 to −1.15 for Te."]}, "run_times": {"this_property": ["r²SCAN+rVV10 finite-difference Γ-point phonons with their ground state (6 atoms, 196 k-points): 24 s on 16 vCPUs (AMD EPYC).", "r²SCAN DFPT permittivity and Born charges with their ground state (6 atoms, 196 k-points, 1,014-point k-mesh for the density and further k-points of its own for the field's response): 56 s on 16 vCPUs (AMD EPYC).", "Together these used 21 vCPU-minutes."]}}